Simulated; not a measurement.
{"formula": "C28H32Br2CuN8O2", "space_group": "P-1", "property": "Bader charges", "method": {"name": "r²SCAN+rVV10, with Bader's analysis of the density", "program": "our DFT code", "known_error": "In our tests on over 100 crystals, our DFT code's and VASP's mean charges of an element differed by 0.01 e in the median, and by about 0.3 e at most, in perchlorates, where our DFT code's match a calculation with all the electrons."}, "notes": ["Sites are numbered by element in the order of the structure's list, and are given only where an element's atoms differ by 0.05 e or more.", "A Bader charge is not an oxidation state: in a salt it's usually smaller, and in an alloy it also counts how the atoms share the space.", "Our own script averages the atoms' charges, and gives any maximum of the density on a bond between two like atoms of a non-metal or metalloid to those atoms.", "The remaining notes are on the crystal's structure and ground state.", "Without a U, the gap in r²SCAN+rVV10 of a compound with moments on an open d shell can be several times too narrow.", "r²SCAN+rVV10 can choose the wrong magnetic order, or give one to a crystal that really has none."], "caution": "The crystal's structure or ground state is in some doubt; see the notes after the results.", "values": {"mean_charges_e": {"N": -1.31, "H": 0.16, "Cu": 1.19, "C": 0.3, "O": -1.22, "Br": -0.75}, "charges_of_unlike_sites_e": {"N1": -1.29, "N2": -1.3, "N3": -1.35, "N4": -1.33, "H1": 0.11, "H2": 0.1, "H3": 0.06, "H4": 0.14, "H5": 0.13, "H6": 0.04, "H7": 0.06, "H8": 0.14, "H9": 0.58, "H10": 0.15, "H11": 0.58, "H12": 0.09, "H13": 0.07, "H14": 0.07, "H15": 0.07, "H16": 0.07, "C1": 0.44, "C2": 0.43, "C3": 0.35, "C4": 0.34, "C5": -0.02, "C6": 1.06, "C7": -0.04, "C8": 1.06, "C9": -0.05, "C10": -0.02, "C11": -0.03, "C12": 0.35, "C13": -0.04, "C14": 0.32}, "mean_basin_volumes_Å3": {"N": 11.9, "H": 5.8, "Cu": 9.9, "C": 10.2, "O": 18.7, "Br": 39.7}}, "structure": {"cell": {"a": 8.487, "b": 8.713, "c": 10.769, "alpha": 74.49, "beta": 68.17, "gamma": 81.01}, "sites": [["N", "2i", 0.0856, 0.9722, 0.8041], ["N", "2i", 0.1112, 0.7879, 0.0569], ["N", "2i", 0.2682, 0.9024, 0.6182], ["N", "2i", 0.2901, 0.6034, 0.1218], ["H", "2i", 0.0537, 0.3689, 0.9508], ["H", "2i", 0.079, 0.874, 0.2951], ["H", "2i", 0.0906, 0.3761, 0.6442], ["H", "2i", 0.1536, 0.0373, 0.4723], ["H", "2i", 0.1752, 0.396, 0.1328], ["H", "2i", 0.1809, 0.5941, 0.7037], ["H", "2i", 0.2015, 0.345, 0.4037], ["H", "2i", 0.3045, 0.8135, 0.8107], ["H", "2i", 0.2948, 0.1306, 0.0185], ["H", "2i", 0.3227, 0.8503, 0.0932], ["H", "2i", 0.3636, 0.0635, 0.8894], ["H", "2i", 0.4472, 0.4086, 0.1703], ["H", "2i", 0.4716, 0.9023, 0.4361], ["H", "2i", 0.4638, 0.4021, 0.8791], ["H", "2i", 0.5075, 0.7426, 0.2853], ["H", "2i", 0.4992, 0.7734, 0.5855], ["Cu", "1a", 0, 0, 0], ["C", "2i", 0.0346, 0.0481, 0.6942], ["C", "2i", 0.0597, 0.6411, 0.0683], ["C", "2i", 0.1466, 1.0051, 0.5781], ["C", "2i", 0.1701, 0.5248, 0.1095], ["C", "2i", 0.1808, 0.4572, 0.565], ["C", "2i", 0.2266, 0.8847, 0.7542], ["C", "2i", 0.2327, 0.5796, 0.5986], ["C", "2i", 0.2502, 0.7611, 0.0898], ["C", "2i", 0.2438, 0.4391, 0.4304], ["C", "2i", 0.3504, 0.6834, 0.4981], ["C", "2i", 0.3617, 0.5423, 0.3292], ["C", "2i", 0.409, 0.8173, 0.5312], ["C", "2i", 0.4152, 0.6629, 0.3641], ["C", "2i", 0.4222, 0.5321, 0.1811], ["O", "2i", 0.2689, 0.13, 0.9372], ["Br", "2i", 0.3843, 0.1045, 0.1986]], "relaxed_in": "r²SCAN+rVV10", "starting_structure": "a measured one from the Crystallography Open Database"}, "ground_state": {"method": "r²SCAN+rVV10", "program": "our DFT code", "energy_above_hull_meV_per_atom": 187, "magnetic_order": "ferromagnetic", "kind_of_order_is_decided_in_this_method": false}, "notes_on_the_results": {"notes": ["The basins leave out 3% of the cell, where the density is under 0.001 electrons per bohr³.", "The remaining notes are on the crystal's structure and ground state.", "The magnetic order is undecided, since the lowest states are too close to rank with confidence. The spins lie 8.5 Å or more apart and hardly couple, so they would be paramagnetic at all but the lowest temperatures."]}, "run_times": {"this_property": ["Our DFT code, r²SCAN+rVV10 single point with Bader charges (73 atoms, 96 k-points, spin-polarised): 3.9 min on 16 vCPUs (AMD EPYC)."]}}